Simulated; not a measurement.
{"formula": "KMgAlF6", "space_group": "Imma", "property": "spin–orbit splittings at the band edges", "method": {"name": "r²SCAN with spin–orbit coupling", "program": "dft", "known_error": "In our tests on 11 semiconductors with no atom heavier than tellurium, r²SCAN's split-off energies were typically 5% under the measured ones (in Carrier and Wei, arXiv:cond-mat/0403409), while its gaps are usually too narrow, and its spin splittings have had only one test against measurement (Sakano et al., arXiv:1205.3005)."}, "notes": ["The bands, and so the gap, were made self-consistent with spin–orbit coupling, with no atom moved.", "The crystal has an inversion, which with time reversal keeps every level twofold, so no band's spins are split.", "Coordinates of k are in the reciprocal axes of the conventional cell.", "The remaining notes are on the crystal's structure and ground state.", "The gap of a halide in r²SCAN is typically 25 to 35% too narrow, by our tests."], "caution": "The crystal's structure or ground state is in some doubt; see the notes after the results.", "values": {"r²SCAN_gap_without_the_coupling_eV": 7.4, "r²SCAN_gap_with_the_coupling_eV": 7.4, "valence_top_at": "near k = (0, 0.61, 0)", "conduction_bottom_at": "Γ", "valence_spin_splitting_meV": 0, "valence_spin_splitting_coefficient_α_eV_Å": 0, "conduction_spin_splitting_meV": 0, "conduction_spin_splitting_coefficient_α_eV_Å": 0}, "structure": {"cell": {"a": 6.983, "b": 7.051, "c": 9.922}, "sites": [["K", "4e", 0, 0.25, 0.6398], ["Mg", "4a", 0, 0, 0], ["Al", "4c", 0.25, 0.25, 0.25], ["F", "4e", 0, 0.25, 0.3011], ["F", "4e", 0, 0.25, 0.9161], ["F", "16j", 0.2072, 0.069, 0.1275]], "relaxed_in": "r²SCAN", "starting_structure": "a calculated one from the Alexandria database"}, "ground_state": {"method": "r²SCAN", "program": "dft", "energy_above_hull_meV_per_atom": 10, "magnetic_order": "none"}, "notes_on_the_results": {"notes": ["Without the coupling, neither edge is a threefold level that lies clear of the other bands, so no split-off energy is given.", "The remaining notes are on the crystal's structure and ground state.", "The crystal lies 10 meV per atom above another structure of this formula, one built by analogy with a form of KCuAlF₆, in space group Pnma."]}, "run_times": {"this_property": ["r²SCAN+SOC single point with band energies (18 atoms, 48 k-points, with a search for the band edges over many further k-points): 13 s on 16 vCPUs (AMD EPYC)."]}}